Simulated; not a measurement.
{"series": "Ions by the loss of X from In(py)X3, in the gas", "what_changes": "the ligand X", "about": "These values are gathered from the members' own records, and the series may have further members that aren't given here. A pair of members is compared in the methods that have both. The methods disagree on it if two put it in opposite orders, each by more than any stated margin, and it's otherwise too close to tell if one is within that margin. Signs are counted likewise. A percentage is null where the mean size is within the margin. Agreement between methods doesn't show that they're right.", "quantities": [{"quantity": "the threshold at 0 K of dissociative attachment, with the electron on what is lost, in eV", "methods_and_checks": ["A threshold is the least energy that an electron has to bring for the parts at rest, with no barrier or resonance calculated, and a negative one means that the step gives out energy. Single points in PySCF, in a triple-zeta basis with diffuse functions (quadruple zeta for CCSD(T)), on ωB97X-D3(BJ) structures, with a shared spin–orbit shift and, unless the value is vertical, zero-point energy. A member may never have been made. Each ion has the lowest form that any start reached. Other isomers weren't searched for, and may lie lower. Thresholds of attachment aren't checked against measurements."], "members": [{"member": "e⁻ + InH3(py) → InH2(py) + H⁻ (X = H)", "ωB97M-V": 2.41, "PBE0-D3(BJ)": 2.43, "r²SCAN-D4": 2.33, "B2GP-PLYP-D3(BJ)": 2.57, "CCSD(T)": 2.43}, {"member": "e⁻ + InMe3(py) → InMe2(py) + CH3⁻ (X = Me)", "ωB97M-V": 2.8, "PBE0-D3(BJ)": 2.78, "r²SCAN-D4": 2.63, "B2GP-PLYP-D3(BJ)": 2.82}, {"member": "e⁻ + InF3(py) → InF2(py) + F⁻ (X = F)", "ωB97M-V": 1.49, "PBE0-D3(BJ)": 1.44, "r²SCAN-D4": 1.45, "B2GP-PLYP-D3(BJ)": 1.45}, {"member": "e⁻ + InCl3(py) → InCl2(py) + Cl⁻ (X = Cl)", "ωB97M-V": 0.47, "PBE0-D3(BJ)": 0.44, "r²SCAN-D4": 0.38, "B2GP-PLYP-D3(BJ)": 0.5}, {"member": "e⁻ + InBr3(py) → InBr2(py) + Br⁻ (X = Br)", "ωB97M-V": 0.21, "PBE0-D3(BJ)": 0.18, "r²SCAN-D4": 0.11, "B2GP-PLYP-D3(BJ)": 0.27}], "agreement": {"margin": 0.05, "all methods": {"on_each_member's_sign": {"agree": 5, "disagree": 0}, "on_each_pair's_order": {"agree": 10, "disagree": 0}}, "PBE0-D3(BJ) against ωB97M-V": {"on_each_member's_sign": {"agree": 5, "disagree": 0}, "on_each_pair's_order": {"agree": 10, "disagree": 0}, "mean_difference": -0.022, "mean_absolute_difference_as_percent_of_the_mean_size": 2.0, "mean_absolute_difference_in_changes_between_members_as_percent_of_their_mean_size": 2.1}, "r²SCAN-D4 against ωB97M-V": {"on_each_member's_sign": {"agree": 5, "disagree": 0}, "on_each_pair's_order": {"agree": 10, "disagree": 0}, "mean_difference": -0.096, "mean_absolute_difference_as_percent_of_the_mean_size": 6.5, "mean_absolute_difference_in_changes_between_members_as_percent_of_their_mean_size": 3.9}, "B2GP-PLYP-D3(BJ) against ωB97M-V": {"on_each_member's_sign": {"agree": 5, "disagree": 0}, "on_each_pair's_order": {"agree": 10, "disagree": 0}, "mean_difference": 0.046, "mean_absolute_difference_as_percent_of_the_mean_size": 4.2, "mean_absolute_difference_in_changes_between_members_as_percent_of_their_mean_size": 6.2}}}, {"quantity": "the threshold at 0 K of dissociative ionisation, in eV", "methods_and_checks": ["A threshold is the least energy that an electron has to bring for the parts at rest, with no barrier or resonance calculated, and a negative one means that the step gives out energy. Single points in PySCF, in a triple-zeta basis with diffuse functions (quadruple zeta for CCSD(T)), on ωB97X-D3(BJ) structures, with a shared spin–orbit shift and, unless the value is vertical, zero-point energy. A member may never have been made. Each ion has the lowest form that any start reached. Other isomers weren't searched for, and may lie lower. The check that follows covers only the members that are marked as within it. On 16 measured thresholds of dissociative ionisation (of halomethanes, three hydrides and three carbonyls), ωB97M-V is off by a mean of 0.25 eV (2.1%), which passes the limit of 3% that was set beforehand, as do its trends."], "members": [{"member": "e⁻ + InH3(py) → InH2(py)⁺ + H + 2 e⁻ (X = H)", "ωB97M-V": 8.34, "PBE0-D3(BJ)": 8.21, "r²SCAN-D4": 8.32, "B2GP-PLYP-D3(BJ)": 8.19, "CCSD(T)": 8.35}, {"member": "e⁻ + InMe3(py) → InMe2(py)⁺ + CH3 + 2 e⁻ (X = Me)", "ωB97M-V": 7.56, "PBE0-D3(BJ)": 7.41, "r²SCAN-D4": 7.33, "B2GP-PLYP-D3(BJ)": 7.43}, {"member": "e⁻ + InF3(py) → InF2(py)⁺ + F + 2 e⁻ (X = F)", "ωB97M-V": 11.68, "PBE0-D3(BJ)": 11.52, "r²SCAN-D4": 11.69, "B2GP-PLYP-D3(BJ)": 11.66}, {"member": "e⁻ + InCl3(py) → InCl2(py)⁺ + Cl + 2 e⁻ (X = Cl)", "ωB97M-V": 10.49, "PBE0-D3(BJ)": 10.41, "r²SCAN-D4": 10.51, "B2GP-PLYP-D3(BJ)": 10.44}, {"member": "e⁻ + InBr3(py) → InBr2(py)⁺ + Br + 2 e⁻ (X = Br)", "ωB97M-V": 9.74, "PBE0-D3(BJ)": 9.76, "r²SCAN-D4": 9.85, "B2GP-PLYP-D3(BJ)": 9.78}], "agreement": {"margin": 0.05, "all methods": {"on_each_member's_sign": {"agree": 5, "disagree": 0}, "on_each_pair's_order": {"agree": 10, "disagree": 0}}, "PBE0-D3(BJ) against ωB97M-V": {"on_each_member's_sign": {"agree": 5, "disagree": 0}, "on_each_pair's_order": {"agree": 10, "disagree": 0}, "mean_difference": -0.1, "mean_absolute_difference_as_percent_of_the_mean_size": 1.1, "mean_absolute_difference_in_changes_between_members_as_percent_of_their_mean_size": 4.1}, "r²SCAN-D4 against ωB97M-V": {"on_each_member's_sign": {"agree": 5, "disagree": 0}, "on_each_pair's_order": {"agree": 10, "disagree": 0}, "mean_difference": -0.022, "mean_absolute_difference_as_percent_of_the_mean_size": 0.8, "mean_absolute_difference_in_changes_between_members_as_percent_of_their_mean_size": 6.9}, "B2GP-PLYP-D3(BJ) against ωB97M-V": {"on_each_member's_sign": {"agree": 5, "disagree": 0}, "on_each_pair's_order": {"agree": 10, "disagree": 0}, "mean_difference": -0.062, "mean_absolute_difference_as_percent_of_the_mean_size": 0.8, "mean_absolute_difference_in_changes_between_members_as_percent_of_their_mean_size": 4.7}}}, {"quantity": "the threshold at 0 K of dissociative attachment, with the electron on what remains, in eV", "methods_and_checks": ["A threshold is the least energy that an electron has to bring for the parts at rest, with no barrier or resonance calculated, and a negative one means that the step gives out energy. Single points in PySCF, in a triple-zeta basis with diffuse functions (quadruple zeta for CCSD(T)), on ωB97X-D3(BJ) structures, with a shared spin–orbit shift and, unless the value is vertical, zero-point energy. A member may never have been made. Each ion has the lowest form that any start reached. Other isomers weren't searched for, and may lie lower. Thresholds of attachment aren't checked against measurements."], "members": [{"member": "e⁻ + InH3(py) → InH2(py)⁻ (as loosely held pieces) + H (X = H)", "note": "InH2(py)⁻ has 1 stretched or broken In–N bond (7.00 Å). Without the long bond, its pieces are InH2 (Hirshfeld charge -0.84) and C5H5N (Hirshfeld charge -0.16). So this value isn't comparable with an intact ion's.", "ωB97M-V": 2.13, "PBE0-D3(BJ)": 2.0, "r²SCAN-D4": 2.09, "B2GP-PLYP-D3(BJ)": 2.1, "CCSD(T)": 2.08}, {"member": "e⁻ + InMe3(py) → InMe2(py)⁻ (as loosely held pieces) + CH3 (X = Me)", "note": "InMe2(py)⁻ has 1 stretched or broken In–N bond (6.82 Å). Without the long bond, its pieces are C2H6In (Hirshfeld charge -0.90) and C5H5N (Hirshfeld charge -0.10). So this value isn't comparable with an intact ion's.", "ωB97M-V": 1.93, "PBE0-D3(BJ)": 1.82, "r²SCAN-D4": 1.68, "B2GP-PLYP-D3(BJ)": 1.87}, {"member": "e⁻ + InF3(py) → InF2(py)⁻ (as loosely held pieces) + F (X = F)", "note": "InF2(py)⁻ has 1 stretched or broken In–N bond (6.03 Å). Without the long bond, its pieces are InF2 (Hirshfeld charge -0.84) and C5H5N (Hirshfeld charge -0.16). So this value isn't comparable with an intact ion's.", "ωB97M-V": 2.29, "PBE0-D3(BJ)": 2.19, "r²SCAN-D4": 2.34, "B2GP-PLYP-D3(BJ)": 2.26}, {"member": "e⁻ + InCl3(py) → InCl2(py)⁻ (as loosely held pieces) + Cl (X = Cl)", "note": "InCl2(py)⁻ has 1 stretched or broken In–N bond (7.57 Å). Without the long bond, its pieces are InCl2 (Hirshfeld charge -0.85) and C5H5N (Hirshfeld charge -0.15). So this value isn't comparable with an intact ion's.", "ωB97M-V": 1.36, "PBE0-D3(BJ)": 1.33, "r²SCAN-D4": 1.39, "B2GP-PLYP-D3(BJ)": 1.3}, {"member": "e⁻ + InBr3(py) → InBr2(py)⁻ (as loosely held pieces) + Br (X = Br)", "note": "InBr2(py)⁻ has 1 stretched or broken In–N bond (7.67 Å). Without the long bond, its pieces are InBr2 (Hirshfeld charge -0.85) and C5H5N (Hirshfeld charge -0.15). So this value isn't comparable with an intact ion's.", "ωB97M-V": 0.72, "PBE0-D3(BJ)": 0.78, "r²SCAN-D4": 0.84, "B2GP-PLYP-D3(BJ)": 0.77}], "agreement": {"margin": 0.05, "all methods": {"on_each_member's_sign": {"agree": 5, "disagree": 0}, "on_each_pair's_order": {"agree": 10, "disagree": 0}}, "PBE0-D3(BJ) against ωB97M-V": {"on_each_member's_sign": {"agree": 5, "disagree": 0}, "on_each_pair's_order": {"agree": 10, "disagree": 0}, "mean_difference": -0.062, "mean_absolute_difference_as_percent_of_the_mean_size": 5.1, "mean_absolute_difference_in_changes_between_members_as_percent_of_their_mean_size": 11.8}, "r²SCAN-D4 against ωB97M-V": {"on_each_member's_sign": {"agree": 5, "disagree": 0}, "on_each_pair's_order": {"agree": 10, "disagree": 0}, "mean_difference": -0.018, "mean_absolute_difference_as_percent_of_the_mean_size": 5.8, "mean_absolute_difference_in_changes_between_members_as_percent_of_their_mean_size": 21.2}, "B2GP-PLYP-D3(BJ) against ωB97M-V": {"on_each_member's_sign": {"agree": 5, "disagree": 0}, "on_each_pair's_order": {"agree": 10, "disagree": 0}, "mean_difference": -0.026, "mean_absolute_difference_as_percent_of_the_mean_size": 2.7, "mean_absolute_difference_in_changes_between_members_as_percent_of_their_mean_size": 6.4}}}]}